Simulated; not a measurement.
{"formula": "Nd(SO4)(OH)", "space_group": "P2_1/c", "property": "point defect", "of": {"defect": "Ca on Nd's site"}, "method": {"name": "DD-RSH-CAM supercell at one k-point, with the atoms held where r²SCAN left them after a search in PBEsol, and corrected for its size", "program": "VASP 6.6.1, with our DFT code for the band gap and the permittivities, and pydefect 0.10.1 for the correction", "known_error": "Four deep acceptors' levels were 0.4 to 1.2 eV deeper than measured."}, "notes": ["Charges from +1 to −1 were calculated, in a supercell of 128 atoms whose images lie 9.6 Å apart. There, at one mean-value k-point, away from Γ, VASP relaxed ten defect structures with PBEsol, and then, with r²SCAN, the best at each charge that the defect held. A relaxation stops, often at its first step in the second functional, once it is predicted to gain under 4 meV more in the first or 8 meV in the second, and that gain is counted. One that runs out of steps may have up to 50 meV left. The size correction (after Kumagai and Oba) uses a static permittivity of 7.7 to 10.5 by axis.", "This Ca has no valence electron left to give once the defect's charge is −1, so at +1 the further holes are on the host's atoms. Only the nearest neighbours are listed, so longer bonds may be left out.", "The remaining notes are on the crystal's structure and ground state.", "Nd is calculated as trivalent, with its 4f electrons held in the core, so their moment and levels are left out. Its PAW file is pslibrary's, regenerated with an added f projector that was set by agreement with VASP.", "The gap in r²SCAN is usually too narrow, but the 4f levels that are left out, above all Pr's and Tb's, can really lie inside a wide gap, and make the real one narrower still."], "caution": "Some of these results are doubtful; see the notes after them.", "values": {"host_band_gap_eV": 9.6, "stable_charges": [1, 0, -1], "further_charges_may_be_stable": true, "transition_levels": [{"charges": "+1/0", "above_valence_band_eV": 0.46, "below_conduction_band_eV": 9.14}, {"charges": "0/-1", "above_valence_band_eV": 2.73, "below_conduction_band_eV": 6.88}]}, "structure": {"cell": {"a": 4.491, "b": 12.491, "c": 7.043, "beta": 111.34}, "sites": [["Nd", "4e", 0.1642, 0.0644, 0.3019], ["H", "4e", 0.2101, 0.6543, 0.9742], ["S", "4e", 0.4052, 0.1455, 0.8869], ["O", "4e", 0.198, 0.0687, 0.9488], ["O", "4e", 0.2278, 0.2455, 0.8185], ["O", "4e", 0.2363, 0.5852, 0.0413], ["O", "4e", 0.3014, 0.6654, 0.4386], ["O", "4e", 0.4717, 0.0963, 0.7157]], "relaxed_in": "r²SCAN", "starting_structure": "a measured one from the Crystallography Open Database"}, "ground_state": {"method": "r²SCAN", "program": "our DFT code", "energy_above_hull_meV_per_atom": 0, "magnetic_order_without_4f_moments": "none"}, "notes_on_the_results": {"notes": ["VASP then ran DD-RSH-CAM on four of the defect's structures and on the perfect cell, with the atoms held. Those are the states that were stable in r²SCAN or might become so, and the hybrid hasn't tested any other charge. The valence-band top is the perfect cell's highest level, moved by r²SCAN's step from its k-point to the true top, and the gap of 9.6 eV is DD-RSH-CAM's by our DFT code. The 4f electrons of Nd are held in the core, so any band edge, level or trapping that they would bring is left out. DD-RSH-CAM's share of exact exchange falls from 100% at short range to 33% at long range, which is the inverse of the crystal's electronic permittivity, and is half way between at 0.3 Å.", "As the Fermi level rises through the gap, the defect's charge goes from +1 to 0, then −1. (+1/0) lies 0.46 eV above the valence-band top and 9.14 eV below the conduction-band bottom. (0/−1) lies 2.73 eV above the valence-band top and 6.88 eV below the conduction-band bottom.", "Counting from the valence-band top, the study from r²SCAN's energies, in HSE06's gap of 7.4 eV, has (0/−1) at 1.85 eV. That puts (0/−1) 5.54 eV below HSE06's conduction-band bottom. That study's energy at a charge of 0 isn't plain r²SCAN's, whose self-interaction tends to spread a carrier. The trapped hole's energy is taken from its orbital, as calculated in the same structure without that carrier.", "At a charge of −1, it has 9 O at 2.38 to 2.88 Å and 2 H at 2.89 to 2.92 Å, where Nd had 9 O at 2.39 to 2.76 Å and 2 H at 2.91 Å. At a charge of 0, with one unpaired electron and 88% of the atoms' spin on one O, it has 8 O at 2.29 to 2.83 Å and 1 H at 2.95 Å, where Nd had 9 O at 2.39 to 2.76 Å and 1 H at 2.90 Å (of which 1 O is now 3.08 Å away). At a charge of +1, it has 9 O at 2.36 to 2.66 Å and 2 H at 2.79 to 2.85 Å, where Nd had 9 O at 2.39 to 2.76 Å and 2 H at 2.90 to 2.97 Å (of which 1 O is now 3.25 Å away), and lies 0.3 Å off the site, and 2 O atoms have moved 1.7 to 1.9 Å off their sites, and two O have formed a bond of 1.49 Å.", "At a charge of +1, DD-RSH-CAM leaves a force of 3.0 eV/Å, net of any in the perfect cell, on an atom, so that state might gain up to some tenths of an eV by relaxing. With self-interaction taken out, the study in r²SCAN traps a hole 1.85 eV from the valence-band top, at a charge of 0. Methods can differ by half an eV or more on such a carrier, even on one structure.", "No starting structure put a second hole into the first one's distortion, so a state with two may lie lower than any here, which would deepen its level or add one.", "In the study in r²SCAN, the last hole at a charge of +1 is bound hardly more deeply, if at all, than one that traps itself in the perfect crystal, which gains 1.08 eV with its self-interaction avoided. So it may belong or pass to the host, and that charge may not be stable. In our tests on nine oxides of Zn, Cd or main-group metals, DD-RSH-CAM's gap was always wider than the measured one, by 0.7 eV on average. So this gap may be too wide, and levels may lie nearer one edge or both than is given."]}, "run_times": {"this_property": ["Our DFT code, r²SCAN DFPT permittivity and Born charges with their ground state (32 atoms, 24 k-points): 2.2 min on 16 vCPUs (Intel Xeon).", "Our DFT code, RPA@r²SCAN dielectric matrix at one q-point with its ground state (32 atoms, 3 k-points, 1,535 empty bands, 150 eV screening cutoff): 63 s on 16 vCPUs (Intel Xeon).", "Our DFT code, DD-RSH-CAM single point (32 atoms, 12 k-points): 96 s on 16 vCPUs (Intel Xeon).", "Our DFT code, DD-RSH-CAM's screened stand-in single point with band energies (32 atoms, 12 k-points, bands at 4 k-points): 3.5 min on 16 vCPUs (Intel Xeon).", "Our DFT code, r²SCAN single point (32 atoms, 24 k-points): 28 s on 4 vCPUs (Intel Xeon).", "Our DFT code, HSE06 single point with band energies (32 atoms, 12 k-points, bands at 4 k-points): 2.2 min on 16 vCPUs (Intel Xeon).", "Our DFT code, r²SCAN single point with band energies (32 atoms, 56 k-points, bands at 4 k-points): 10 s on 16 vCPUs (Intel Xeon).", "Our DFT code, r²SCAN DFPT Γ-point phonons, permittivity and Born charges with their ground state (32 atoms, 24 k-points): 18 min on 16 vCPUs (Intel Xeon).", "pydefect, finite-size charge corrections, 18 runs: 2 to 5 s each on 4 vCPUs, summing to 48 s.", "Its runs, timed or not, include those on the perfect crystal, and the semilocal search for the defect's structures."]}}